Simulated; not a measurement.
{"material": "Ir(111) on Ni₂Si(101) (Co₂Si structure)", "family": "metal films on ceramics with which they would react", "design": {"metal": "Ir(111)", "substrate": "Ni2Si(101)"}, "interface": "Ir(111) on Ni₂Si(101) (Co₂Si structure)", "metal_structure": "fcc", "model": "A clean film on a clean face, at 0 K. It is strained to a common cell with at least six of its atoms to a layer, and never to a smaller one or a multiple of that, even where the two lattices match, so it usually meets the face at many different sites. The work of adhesion is the work to part them, or twice the metal's surface energy if that is less. The contact angle follows from it by the Young–Dupré equation.", "method": "r²SCAN+rVV10 with PAW at 450 eV, in the DFT code. The learned potential PET-MAD searched for the face's reconstruction and the film's placing, and DFT relaxed the lowest that it found, with the ceramic's lower half held and the film's outer layers rigid. There is no dipole correction. Each material's crystal and surface energy, and an insulator's band edges, were calculated once beforehand, and aren't among this design's timed runs.", "check_against_measurements": {"summary": "This method failed its check. On 45 pairs that would react, changes in the work of adhesion were 1.3 J/m² from those of liquid drops, mostly read at second hand, where 0.45 was allowed and predicting none gives 0.94. Under half of the large changes had the right sign. The drops' works were divided by 0.78, for temperature. A real drop lies on the products of its reaction, while this film lies on the unreacted crystal. The angle was not scored, and the height and any barrier are unchecked.", "properties": {}}, "work_of_adhesion_J_per_m2": 4.6, "work_to_part_J_per_m2": 4.6, "work_to_part_before_sides_relax_J_per_m2": 4.91, "work_to_part_by_PET_MAD_J_per_m2": 3.89, "given_back_as_sides_relax_J_per_m2": {"film": 0.18, "ceramic": 0.13}, "contact_angle_degrees": 54, "metal_surface_energy_J_per_m2": 2.91, "ceramic_surface_energy_mean_of_both_faces_J_per_m2": 2.36, "first_layer_above_highest_ceramic_atom_angstrom": 1.82, "first_layer_to_nearest_ceramic_atom": {"Ir–Si": {"least_angstrom": 2.27, "mean_angstrom": 2.65, "film_atoms": 10, "film_atoms_near_the_least": 8, "near_means_within_angstrom": 0.35}, "Ir–Ni": {"least_angstrom": 2.45, "mean_angstrom": 2.57, "film_atoms": 10, "film_atoms_near_the_least": 10, "near_means_within_angstrom": 0.35}}, "in_the_top_angstrom_of_a_cell_of_the_bare_face": "2 Si and 3 Ni", "area_angstrom2": 63.1, "film_principal_strains": [0.0415, -0.0479], "angle_as_laid_between_film_shortest_in_plane_bond_and_face_shortest_repeat_degrees": 18.3, "k_mesh": [4, 3, 1], "crystals": ["Ni₂Si is indexed in Pnma, with a = 4.908 Å, b = 3.693 Å, c = 6.997 Å, as DFT relaxed it. It started from the Crystallography Open Database's entry 2310985, which PET-MAD relaxed first."], "structure_relaxed_by_PET_MAD": {"cell_angstrom": [[0.0, -7.386, 0.0], [8.547, -3.693, 0.0], [0.0, 0.0, 30.478]], "elements": ["Si", "Si", "Ni", "Ni", "Ni", "Ni", "Ni", "Ni", "Si", "Si", "Ni", "Ni", "Ni", "Ni", "Si", "Si", "Ni", "Ni", "Ni", "Ni", "Ni", "Ni", "Si", "Si", "Si", "Si", "Ni", "Ni", "Ni", "Ni", "Ni", "Ni", "Si", "Si", "Ni", "Ni", "Ni", "Ni", "Si", "Si", "Ni", "Ni", "Ni", "Ni", "Ni", "Ni", "Si", "Si", "Si", "Si", "Ni", "Ni", "Ni", "Ni", "Ni", "Ni", "Si", "Si", "Ni", "Ni", "Ni", "Ni", "Si", "Si", "Ni", "Ni", "Ni", "Ni", "Ni", "Ni", "Si", "Si", "Ir", "Ir", "Ir", "Ir", "Ir", "Ir", "Ir", "Ir", "Ir", "Ir", "Ir", "Ir", "Ir", "Ir", "Ir", "Ir", "Ir", "Ir", "Ir", "Ir", "Ir", "Ir", "Ir", "Ir", "Ir", "Ir", "Ir", "Ir", "Ir", "Ir", "Ir", "Ir", "Ir", "Ir", "Ir", "Ir", "Ir", "Ir", "Ir", "Ir"], "positions_angstrom": [[3.982, -6.465, 5.5], [3.982, -2.772, 5.5], [5.593, -4.619, 5.728], [5.593, -8.312, 5.728], [1.741, -6.465, 6.047], [1.741, -2.772, 6.047], [8.188, -4.619, 5.968], [8.188, -8.312, 5.968], [6.932, -6.465, 5.98], [6.932, -10.159, 5.98], [3.382, -4.618, 6.659], [3.382, -8.312, 6.659], [5.081, -6.464, 7.516], [5.081, -2.771, 7.516], [1.294, -4.617, 7.457], [1.294, -0.924, 7.457], [8.478, -10.157, 7.761], [8.478, -6.464, 7.761], [6.675, -4.617, 7.993], [6.675, -8.31, 7.993], [2.605, -6.464, 8.396], [2.605, -2.771, 8.396], [4.388, -4.617, 8.668], [4.388, -8.31, 8.668], [6.897, -6.463, 9.381], [6.897, -10.157, 9.381], [0.116, -4.617, 9.55], [0.116, -0.924, 9.55], [4.588, -6.463, 10.061], [4.588, -2.77, 10.061], [2.656, -4.617, 10.109], [2.656, -8.31, 10.109], [1.299, -6.463, 10.306], [1.299, -2.77, 10.306], [6.222, -4.616, 10.574], [6.222, -8.31, 10.574], [7.844, -6.459, 11.453], [7.853, -10.163, 11.458], [4.237, -4.613, 11.763], [4.258, -8.303, 11.792], [2.883, -6.46, 11.996], [2.892, -2.758, 11.977], [0.977, -4.596, 11.975], [0.962, -0.946, 11.981], [5.469, -6.433, 12.418], [5.484, -2.796, 12.401], [7.2, -4.613, 12.693], [7.22, -8.312, 12.66], [0.981, -6.485, 13.305], [1.074, -2.751, 13.403], [2.898, -4.58, 13.724], [2.856, -8.305, 13.722], [7.3, -6.471, 14.064], [7.258, -10.147, 14.105], [5.542, -4.61, 14.309], [5.502, -8.304, 14.153], [4.206, -6.44, 14.46], [4.186, -2.766, 14.394], [0.385, -4.636, 14.475], [0.371, -0.908, 14.599], [2.114, -6.411, 15.257], [2.189, -2.737, 15.406], [7.043, -4.597, 16.132], [7.035, -8.325, 15.958], [5.771, -6.438, 16.121], [5.645, -2.722, 16.113], [3.808, -4.644, 16.177], [3.935, -8.239, 16.04], [8.43, -6.55, 16.196], [8.393, -10.153, 16.268], [1.462, -4.566, 16.461], [1.687, -0.844, 16.501], [5.741, -8.174, 18.055], [4.934, -5.559, 18.368], [4.096, -10.354, 18.282], [3.24, -7.758, 18.413], [8.338, -8.474, 18.249], [7.477, -5.875, 18.368], [6.671, -10.711, 18.327], [10.972, -8.899, 18.429], [10.082, -13.661, 18.196], [9.213, -11.087, 18.452], [5.488, -9.665, 20.542], [4.644, -7.093, 20.593], [3.796, -4.489, 20.599], [2.92, -9.335, 20.558], [8.036, -10.03, 20.599], [7.19, -7.483, 20.558], [6.338, -12.272, 20.571], [10.606, -10.445, 20.606], [9.764, -7.858, 20.582], [8.896, -12.674, 20.578], [5.189, -11.254, 22.764], [4.335, -8.669, 22.764], [3.48, -6.084, 22.764], [2.626, -3.498, 22.764], [7.753, -11.624, 22.764], [6.899, -9.038, 22.764], [6.044, -6.453, 22.764], [10.317, -11.993, 22.764], [9.463, -9.408, 22.764], [8.608, -6.822, 22.764], [5.759, -8.053, 24.978], [4.904, -5.468, 24.978], [4.05, -10.269, 24.978], [3.195, -7.684, 24.978], [8.323, -8.423, 24.978], [7.468, -5.837, 24.978], [6.614, -10.639, 24.978], [10.887, -8.792, 24.978], [10.032, -13.593, 24.978], [9.178, -11.008, 24.978]]}, "structure_relaxed_by_DFT": {"cell_angstrom": [[0.0, -7.386, 0.0], [8.547, -3.693, 0.0], [0.0, 0.0, 30.478]], "elements": ["Si", "Si", "Ni", "Ni", "Ni", "Ni", "Ni", "Ni", "Si", "Si", "Ni", "Ni", "Ni", "Ni", "Si", "Si", "Ni", "Ni", "Ni", "Ni", "Ni", "Ni", "Si", "Si", "Si", "Si", "Ni", "Ni", "Ni", "Ni", "Ni", "Ni", "Si", "Si", "Ni", "Ni", "Ni", "Ni", "Si", "Si", "Ni", "Ni", "Ni", "Ni", "Ni", "Ni", "Si", "Si", "Si", "Si", "Ni", "Ni", "Ni", "Ni", "Ni", "Ni", "Si", "Si", "Ni", "Ni", "Ni", "Ni", "Si", "Si", "Ni", "Ni", "Ni", "Ni", "Ni", "Ni", "Si", "Si", "Ir", "Ir", "Ir", "Ir", "Ir", "Ir", "Ir", "Ir", "Ir", "Ir", "Ir", "Ir", "Ir", "Ir", "Ir", "Ir", "Ir", "Ir", "Ir", "Ir", "Ir", "Ir", "Ir", "Ir", "Ir", "Ir", "Ir", "Ir", "Ir", "Ir", "Ir", "Ir", "Ir", "Ir", "Ir", "Ir", "Ir", "Ir", "Ir", "Ir"], "positions_angstrom": [[3.982, -6.465, 5.5], [3.982, -2.772, 5.5], [5.593, -4.619, 5.728], [5.593, -8.312, 5.728], [1.741, -6.465, 6.047], [1.741, -2.772, 6.047], [8.188, -4.619, 5.968], [8.188, -8.312, 5.968], [6.932, -6.465, 5.98], [6.932, -10.159, 5.98], [3.382, -4.618, 6.659], [3.382, -8.312, 6.659], [5.081, -6.464, 7.516], [5.081, -2.771, 7.516], [1.294, -4.617, 7.457], [1.294, -0.924, 7.457], [8.478, -10.157, 7.761], [8.478, -6.464, 7.761], [6.675, -4.617, 7.993], [6.675, -8.31, 7.993], [2.605, -6.464, 8.396], [2.605, -2.771, 8.396], [4.388, -4.617, 8.668], [4.388, -8.31, 8.668], [6.897, -6.463, 9.381], [6.897, -10.157, 9.381], [0.116, -4.617, 9.55], [0.116, -0.924, 9.55], [4.588, -6.463, 10.061], [4.588, -2.77, 10.061], [2.656, -4.617, 10.109], [2.656, -8.31, 10.109], [1.299, -6.463, 10.306], [1.299, -2.77, 10.306], [6.222, -4.616, 10.574], [6.222, -8.31, 10.574], [7.839, -6.458, 11.445], [7.847, -10.162, 11.45], [4.236, -4.618, 11.728], [4.251, -8.307, 11.752], [2.883, -6.463, 11.964], [2.89, -2.765, 11.964], [0.959, -4.606, 11.971], [0.946, -0.936, 11.985], [5.443, -6.441, 12.441], [5.458, -2.796, 12.42], [7.184, -4.618, 12.669], [7.208, -8.31, 12.644], [1.062, -6.483, 13.333], [1.096, -2.755, 13.379], [2.929, -4.609, 13.683], [2.904, -8.298, 13.684], [7.331, -6.474, 14.043], [7.311, -10.151, 14.056], [5.565, -4.62, 14.289], [5.523, -8.31, 14.157], [4.224, -6.449, 14.488], [4.204, -2.781, 14.406], [0.411, -4.632, 14.455], [0.391, -0.916, 14.566], [2.149, -6.426, 15.296], [2.193, -2.75, 15.355], [7.054, -4.609, 16.108], [7.062, -8.327, 15.945], [5.787, -6.46, 16.133], [5.682, -2.726, 16.092], [3.813, -4.626, 16.131], [3.929, -8.301, 16.035], [8.455, -6.539, 16.192], [8.398, -10.159, 16.237], [1.47, -4.561, 16.438], [1.667, -0.882, 16.48], [5.75, -8.176, 18.091], [4.937, -5.54, 18.329], [4.112, -10.356, 18.266], [3.236, -7.77, 18.375], [8.347, -8.49, 18.22], [7.473, -5.886, 18.336], [6.679, -10.726, 18.304], [10.988, -8.902, 18.39], [10.088, -13.66, 18.216], [9.221, -11.08, 18.426], [5.495, -9.684, 20.501], [4.652, -7.09, 20.536], [3.805, -4.486, 20.547], [2.932, -9.332, 20.517], [8.054, -10.038, 20.561], [7.2, -7.48, 20.511], [6.346, -12.28, 20.533], [10.616, -10.451, 20.564], [9.768, -7.859, 20.538], [8.908, -12.679, 20.536], [5.202, -11.243, 22.724], [4.347, -8.658, 22.724], [3.492, -6.073, 22.724], [2.638, -3.487, 22.724], [7.766, -11.612, 22.724], [6.911, -9.027, 22.724], [6.056, -6.442, 22.724], [10.33, -11.982, 22.724], [9.475, -9.397, 22.724], [8.62, -6.811, 22.724], [5.772, -8.042, 24.938], [4.917, -5.457, 24.938], [4.062, -10.258, 24.938], [3.208, -7.673, 24.938], [8.336, -8.412, 24.938], [7.481, -5.826, 24.938], [6.626, -10.628, 24.938], [10.899, -8.781, 24.938], [10.045, -13.582, 24.938], [9.19, -10.997, 24.938]]}, "notes_on_the_results": {"warnings": ["By PET-MAD's energies of known phases, these two would react, by 0.04 eV an atom. This is their contact before any new phase has grown."]}, "run_times": ["search of a film's placings with PET-MAD (112 atoms): 73 s on 16 vCPUs (AMD EPYC).", "r²SCAN+rVV10 relaxation of a slab, 5 runs (40 to 112 atoms): 36 to 905 s each on 16 vCPUs (Intel Xeon)."]}